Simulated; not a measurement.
{"formula": "BiMoO4Br", "space_group": "C2/m", "property": "effective masses", "method": {"name": "r²SCAN without spin–orbit coupling or phonons, as the bare bands' conductivity masses, averaged over each edge's carriers at 300 K", "program": "The DFT code and BoltzTraP2 26.3.1", "known_error": "Without spin–orbit coupling, masses in compounds of Tl, Pb, Bi, Po or At can be far off, and in our tests on two lead chalcogenides were about four times the measured ones or more."}, "notes": ["A carrier's mass is the harmonic mean over directions.", "The distance to the next band is the least at one k-point, among the states within 0.1 eV of the edge.", "Spin–orbit coupling on its heavy atoms can change the masses markedly.", "Values are capped at 50 mₑ. A heavier mass is only rough, and the interpolation's noise can make it far too light.", "Coordinates of k are in the reciprocal axes of the conventional cell.", "The remaining notes are on the crystal's structure and ground state.", "With spin–orbit coupling a gap in r²SCAN is usually too narrow, so it needn't be nearer the real one than the gap without."], "structure": {"cell": {"a": 10.688, "b": 7.427, "c": 7.182, "beta": 107.84}, "sites": [["Bi", "4i", 0.221, 0, 0.1466], ["Mo", "4i", 0.3649, 0, 0.7323], ["O", "4i", 0.307, 0, 0.4733], ["O", "4i", 0.4639, 0, 0.1924], ["O", "8j", 0.197, 0.3102, 0.1729], ["Br", "4i", 0.0085, 0, 0.7496]], "relaxed_in": "r²SCAN", "starting_structure": "a calculated one from the Alexandria database"}, "values": {"electron_mass_mₑ": 1.6, "electron_masses_by_direction_mₑ": {"at 7° from c": 1.1, "along b": 1.3, "at 7° from the normal to the bc plane": 5.4}, "electron_density_of_states_mass_mₑ": 2.3, "effective_density_of_conduction_states_at_300_K_per_cm3": 8.7e+19, "conduction_bottom_at": "zone-boundary point k = (1, 0, 0)", "distance_to_the_next_conduction_band_eV": 0.36, "hole_mass_mₑ": 1.8, "hole_masses_by_direction_mₑ": {"along c": 0.6, "normal to the bc plane": "over 50", "along b": "over 50"}, "hole_density_of_states_mass_mₑ": 8.0, "effective_density_of_valence_states_at_300_K_per_cm3": 5.7e+20, "valence_top_at": "zone-boundary point k = (1, 0, 0)", "distance_to_the_next_valence_band_eV": 0.18}, "ground_state": {"method": "r²SCAN", "program": "dft", "energy_above_hull_meV_per_atom": 12, "magnetic_order": "none"}, "notes_on_the_results": {"notes": ["Holes, whose edge lies at the zone-boundary point k = (1, 0, 0): 0.60 mₑ along c, 58 normal to the bc plane and 600 along b, with a harmonic mean of 1.79. Their density-of-states mass, with all bands and valleys, is 8.01 mₑ. At the edge's own wavevector, the next band lies 0.41 eV lower. Among the states within 0.1 eV of the edge, that vertical distance falls to about 0.18 eV.", "The remaining notes are on the crystal's structure and ground state.", "Without spin–orbit coupling, a wide gap in r²SCAN of an oxide of Bi is typically within about 10% of the measured edge of absorption."]}, "run_times": {"this_property": ["r²SCAN single point with band energies, 5 runs (14 atoms, 45 k-points): from 7 s (bands at 57 k-points) to 21 s (bands at 320 k-points) on 16 vCPUs (Intel Xeon), summing to 74 s.", "BoltzTraP2, band interpolation and Boltzmann transport (14 atoms, 7 bands, 576 irreducible k-points): 5 s on 4 vCPUs (AMD EPYC).", "Together these used 20 vCPU-minutes."]}}